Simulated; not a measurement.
{"formula": "V6FeRu5", "space_group": "Immm", "property": "orbital make-up of the electronic states", "method": {"name": "r²SCAN, with Löwdin's projections of the states", "program": "our DFT code", "known_error": "In our tests on 61 crystals, our DFT code and VASP agreed within 0.05 eV on a centre and 1 point on a share nine times in ten, but another choice of orbitals often changes a share by 10 to 60% of itself, and typically moves a centre by 0.1 eV, or by 0.3 for an early metal's d and 0.7 for a metal's p."}, "notes": ["Our DFT code projects the states on free atoms' orbitals, made orthogonal by Löwdin's method, and our own script averages over energy, so counts and shares are approximate.", "A shell's centre is the mean energy of the middle 80% of its filled states, over all its element's atoms, and its marks are the means around their 10% and 90% points. Its count includes its share of the bonds, so a formally empty shell has one too.", "Energies are from the Fermi level, and states are counted down to −12 eV, or −17 for V 3d. A shell may have gaps between its marks, so its centre is a mean and needn't be a level. Weight in a distant band can pull a mark far out, and the centre too.", "Densities of states are of both spins, and are converged to about 5%, except beside narrow peaks and in dips. Those at the Fermi level are averaged over about 0.1 eV, so beside a steep edge they take in its tail.", "The rest of the states lies in shells that aren't named, such as most elements' outer s, or in no orbital, as between the atoms. Most metals' empty p shells aren't projected on, so their neighbours' counts and shares take in part of that weight.", "The remaining notes are on the crystal's structure and ground state.", "r²SCAN puts the magnetic metals Cr, Fe and Co too low in energy beside many of their compounds, so one that has been made can seem unstable, most of all where that element is among its competing phases.", "r²SCAN can give a metal moments that are too large, or that the real one lacks, and can choose the wrong order."], "values": {"filled_shells": {"V 3d": {"electrons_per_atom": 3.8, "centre_eV": -2.6, "lower_mark_eV": -4.9, "upper_mark_eV": -0.3}, "Fe 3d": {"electrons_per_atom": 6.7, "centre_eV": -2.97, "lower_mark_eV": -4.7, "upper_mark_eV": -1.1}, "Ru 4d": {"electrons_per_atom": 7.3, "centre_eV": -3.55, "lower_mark_eV": -5.2, "upper_mark_eV": -1.7}}, "states_at_the_fermi_level_per_eV_per_atom": 0.98, "mean_states_per_eV_per_atom_in_ranges_from_the_fermi_level": {"−1.5 to 0 eV": 0.62, "−0.3 to 0 eV": 0.91, "0 to 0.3 eV": 1.03, "0 to 1.5 eV": 1.69}, "shares_at_the_fermi_level_percent": {"V 3d": 69, "Ru 4d": 21, "Fe 3d": 3, "the rest": 6}, "states_at_the_fermi_level_per_eV_per_atom_of_its_element": {"V 3d": 1.35, "Fe 3d": 0.4, "Ru 4d": 0.5}}, "structure": {"cell": {"a": 4.21, "b": 5.946, "c": 12.718}, "sites": [["V", "4g", 0, 0.2423, 0], ["V", "8l", 0, 0.2548, 0.3374], ["Fe", "2b", 0, 0.5, 0.5], ["Ru", "2c", 0.5, 0.5, 0], ["Ru", "4i", 0, 0, 0.1703], ["Ru", "4j", 0.5, 0, 0.3324]], "relaxed_in": "r²SCAN", "starting_structure": "a calculated one from the Alexandria database"}, "ground_state": {"method": "r²SCAN", "program": "our DFT code", "energy_above_hull_meV_per_atom": 41, "magnetic_order": "ferrimagnetic"}, "notes_on_the_results": {"notes": ["Within 1.5 eV of the Fermi level the density of states, per eV and atom and averaged over about 0.1 eV, is highest (2.35) at +0.80 eV. Within 1.5 eV of the Fermi level it is lowest (0.33) at −0.75 eV."]}, "run_times": {"this_property": ["Our DFT code, r²SCAN single point with density of states (12 atoms, 9×9×9 k-mesh, 17×17×17 k-mesh for the density of states, spin-polarised): 2.5 min on 16 vCPUs (AMD EPYC)."]}}